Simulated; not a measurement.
{"formula": "BaZnGe", "space_group": "P6_3/mmc", "property": "relaxed structure and formation energy", "method": {"name": "r²SCAN", "program": "dft", "known_error": "On alloys and other crystals with few anions or none in our tests, it missed measured formation enthalpies by 0.05 eV per atom and volumes by 1.5% on average. Its competing phases and elements may have used any of our builds. Put on one zero, their energies agreed within 0.13 meV per atom in nine of ten, but about one magnetic run in fifty ended in another state."}, "notes": ["A learned potential took the relaxation's first steps, and DFT finished it. No distortion of lower symmetry was looked for, except any that an order of spins or orbitals brings, so the crystal may be unstable against one.", "The hull is built from a list of measured and predicted phases of these elements, in the same method. Most of those were relaxed by a learned potential and then loosely by DFT, which in a few left the potential's cell as it was.", "The states at the Fermi level are averaged over about 0.1 eV.", "A label such as Ba1 counts that element's sites, in the structure's order.", "A crystal with this formula and space group has been made, but this one began from another, predicted structure, and needn't have the same arrangement of atoms.", "The formation energy is relative to bcc Ba, hcp Zn and diamond Ge."], "caution": "Some of these results are doubtful; see the notes after them.", "structure": {"cell": {"a": 4.411, "c": 19.625}, "sites": [["Ba", "2a", 0, 0, 0], ["Ba", "2b", 0, 0, 0.25], ["Zn", "4f", "1/3", "2/3", 0.1247], ["Ge", "4f", "1/3", "2/3", 0.6247]], "relaxed_in": "r²SCAN", "before_relaxation": {"source": "a calculated one from the Alexandria database", "space_group": "P6_3/mmc", "cell": {"a": 4.455, "c": 19.745}, "sites": [["Ba", "2a", 0, 0, 0], ["Ba", "2b", 0, 0, 0.25], ["Zn", "4f", "1/3", "2/3", 0.1245], ["Ge", "4f", "1/3", "2/3", 0.6248]]}}, "values": {"formation_energy_eV_per_atom": -0.593, "energy_above_hull_meV_per_atom": 0, "cohesive_energy_eV_per_atom": 3.06, "band_gap_eV": 0.0, "states_at_fermi_level_per_eV_per_atom": 0.2, "unenhanced_sommerfeld_coefficient_mJ_per_K2_per_mol_of_atoms": 0.48, "density_g_per_cm3": 5.53, "volume_Å3_per_atom": 27.55, "magnetic_order": "none", "dimensions_of_bonding": 3, "is_polar": false, "nearest_neighbours_Å": {"Zn–Ge": 2.55, "Ba–Ge": 3.53, "Ba–Zn": 3.53}, "neighbours": {"Ba1": "6 Ge at 3.53 Å and 6 Zn at 3.53 Å", "Ba2": "6 Zn at 3.54 Å and 6 Ge at 3.54 Å", "Zn": "3 Ge at 2.55 Å and 6 Ba (3 at 3.53 and 3 at 3.54 Å)", "Ge": "3 Zn at 2.55 Å and 6 Ba (3 at 3.53 and 3 at 3.54 Å)"}, "lowest_mixture_of_other_formulas": [{"formula": "Ba3Zn2Ge4", "space_group": "C2/m", "share_of_atoms": 0.429, "formation_energy_eV_per_atom": -0.62, "structure_is_from": "Alexandria"}, {"formula": "BaGe", "space_group": "Cmcm", "share_of_atoms": 0.286, "formation_energy_eV_per_atom": -0.719, "structure_is_from": "the Materials Project"}, {"formula": "BaZn5", "space_group": "Cmcm", "share_of_atoms": 0.286, "formation_energy_eV_per_atom": -0.26, "structure_is_from": "the Materials Project"}], "energy_above_that_mixture_meV_per_atom": -48}, "notes_on_the_results": {"notes": ["Another structure of this formula, one built by analogy with a form of SrZnGe, in space group P-6m2, lies 2 meV per atom above the crystal, which counts as a tie, and has nearly the same volume.", "No lower state came from starting with parallel spins.", "It has no gap, as the valence and conduction bands overlap, by at least 0.53 eV."]}, "run_times": {"relaxation_and_ground_state": ["The learned potential PET-MAD, first guess at the structure, which DFT may not use (12 atoms): 19 s on 4 vCPUs (AMD EPYC).", "r²SCAN single point, 5 runs (12 atoms): from 6 s (128 k-points, light settings) to 22 s (128 k-points, spin-polarised, light settings) on 4 vCPUs, summing to 70 s.", "r²SCAN relaxation (12 atoms, 162 k-points, 4 steps): 8 s on 16 vCPUs (AMD EPYC).", "r²SCAN single point with band energies, 2 runs (12 atoms, 162 k-points): 19 s (bands at 90 k-points) and 34 s (bands at 244 k-points) on 16 vCPUs (Intel Xeon).", "r²SCAN single point with band energies, 2 runs (12 atoms, 162 k-points): 14 s (bands at 16 k-points) and 18 s (bands at 20 k-points) on 4 vCPUs (Intel Xeon).", "Together these used 24 vCPU-minutes."]}}